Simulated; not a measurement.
{"formula": "Sc5Co2Ir", "space_group": "I4/mcm", "property": "magnetic ground state among collinear orders", "method": {"name": "r²SCAN", "program": "dft", "known_error": "On metals of V to Ni other than oxides and halides in our tests, it told rightly whether a magnet has a net moment or is an antiferromagnet in 82 of 96, made strong magnets' net moments 14% too large on average, and gave moments to 13 of 22 that have no magnetic order. Its competing phases and elements may have used any of our builds. Put on one zero, their energies agreed within 0.13 meV per atom in nine of ten, but about one magnetic run in fifty ended in another state."}, "notes": ["The moments are spins alone, and a site's is that within a sphere whose radius is about 0.4 of its atom's shortest bond.", "A label such as Sc1 counts that element's sites, in the structure's order.", "The values with spin–orbit coupling rest on a further run, with no atom moved and the spins started along c. All the others leave it out.", "r²SCAN puts the magnetic metals Cr, Fe and Co too low in energy beside many of their compounds, so one that has been made can seem unstable, most of all where that element is among its competing phases.", "Plain r²SCAN's moments in the antiferromagnetic metals that we tested were about right where the measured ones are large, but 1 to 2 μB too high where those are about 2 μB or less. Plain r²SCAN also gives moments, small or large, to many metals that have no magnetic order."], "caution": "Some of these results are doubtful; see the notes after them.", "values": {"magnetic_order": "antiferromagnetic", "kind_of_order_is_decided_in_this_method": true, "net_moment_μB_per_formula_unit": 0.0, "site_moments_μB": {"Sc1": [0.22, -0.22], "Sc2": [0.12, -0.12], "Co": [0.81, -0.81]}, "with_spin_orbit": {"sizes_of_spin_moments_μB": {"Sc": 0.14, "Co": 0.79}}, "without_it_on_the_same_k_points": {"sizes_of_spin_moments_μB": {"Sc": 0.14, "Co": 0.81}}, "list_of_orders": [{"order": "the ground state's order (spins opposed in none of the Co–Co pairs at 3.73 Å and all at 6.99 Å)", "energy_meV_per_magnetic_atom": -4.0}, {"order": "parallel spins on Co", "energy_meV_per_magnetic_atom": 0}, {"order": "spins opposed in half of the Co–Co pairs at 3.73 Å and none at 6.99 Å", "energy_meV_per_magnetic_atom": 8.9}, {"order": "spins opposed in half of the Co–Co pairs at 3.73 Å and all at 6.99 Å", "energy_meV_per_magnetic_atom": 10.6}]}, "structure": {"cell": {"a": 6.577, "c": 13.615}, "sites": [["Sc", "4c", 0, 0, 0], ["Sc", "16l", 0.1785, 0.6785, 0.144], ["Co", "8h", 0.3846, 0.8846, 0], ["Ir", "4a", 0, 0, 0.25]], "relaxed_in": "r²SCAN", "starting_structure": "a calculated one from the Alexandria database"}, "ground_state": {"method": "r²SCAN", "program": "dft", "energy_above_hull_meV_per_atom": 66}, "notes_on_the_results": {"notes": ["By their coarse meshes of k-points, the list's energies can be several meV off.", "Spins are parallel out to 6.58 Å, and opposed in all of the Co–Co pairs at 6.97 Å and in none at 7.15 Å. The spins form alternating (001) layers, 6.8 Å apart.", "This is the lowest state found from 11 collinear starts. The list's distances and energies, per Co, are from rougher runs with fewer k-points, on the structure relaxed from parallel spins. With the two compared states relaxed and with the full k-points, this state lies 4.3 meV per Co below the state whose large Co spins are parallel. The list leaves out the state without moments, which lies at +16.6."]}}